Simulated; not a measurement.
{"subject": "Diffusion of one Au adatom at a close-packed step of Ir(100)", "series": ["Adatoms at a close-packed step of Ir(100), in which the adatom changes", "Au adatoms at a close-packed step of metals' fcc (100) faces, in which the substrate's metal changes"], "substrate": "The cell has Ir₈₀ and one adatom, in 10.84 × 12.42 Å at 84°, and is 23.5 Å high. It was cut from the fcc crystal (a = 3.834 Å in r²SCAN+rVV10), with close-packed rows along x, and its lowest 40 atoms are held. The slab is the vicinal (9 1 1) face, whose straight steps have no kinks and lie only four or five rows apart. The clean slab was relaxed in each semilocal method, also from one random shake, which found nothing lower by over 0.02 eV. No other reconstruction was tried, whatever the real face does.", "method": {"r²SCAN+rVV10": "Plane-wave PAW in the DFT code, with a cutoff of 570 eV (the middle of a smooth one), 3 × 3 k-points centred on Γ, Gaussian smearing of 0.15 eV extrapolated to zero, and a dipole correction. Sites and saddles were run without spin, unless a test of each found a lower magnetic state. Each site and saddle is converged to 0.03 eV/Å on DFT's own forces, and each saddle's DFT curvature along its path is negative or nearly zero, unless a doubt says otherwise. Forces had an SCF tolerance of 1e-6 eV an atom, which is looser than the default. Each energy had the default, and the program's search for lower electronic states.", "PBEsol": "Converged in the same way at its own lattice constant (-0.1%), with a cutoff of 420 eV. Its points began at r²SCAN+rVV10's, and it had no search of its own for other sites or paths.", "RPBE": "Converged in the same way at its own lattice constant (+1.4%), with a cutoff of 420 eV. Its points began at r²SCAN+rVV10's, and it had no search of its own for other sites or paths.", "search": "The learned potential PET-MAD-S v1.6.0, corrected to this case's 27 r²SCAN+rVV10 points, proposed the structures. From 23 unlike places it found 5 sites and traced 7 paths between sites, and 3 exchanges with one surface atom, of which DFT followed the lowest if it came within about 0.6 eV of the hops. Every energy here is DFT's, but which sites a saddle joins, and the stability of each point in other directions, rest on that corrected potential. An exchange that DFT didn't follow can still end far below the adatom's lowest site.", "left_out": "The energies have no zero-point or thermal part, and no spin–orbit coupling. The cell is neutral, and the surface has no defects but those named."}, "known_errors": ["Against 5 measured barriers along steps, r²SCAN+rVV10's median error is 35% (0.27 eV), and against 10 measured Ehrlich–Schwoebel barriers it is 0.15 eV (120% of their mean size), with 0.68 eV the worst. PBEsol's are 39% and 136%, and RPBE's 30% and 98%. Always guessing the median measured value would err by 18% and 0.05 eV (44%), so both miss our marks. It was noticed afterwards that one measured descent probably counts from a trap at the step's brink. Counted so, r²SCAN+rVV10's median error falls to 0.10 eV (85%), which still misses. Real steps have kinks, at which descent can be easier. On flat faces, mostly of metals, r²SCAN+rVV10's barriers have a median error of 26% against 87 measurements, which misses our mark of 20%.", "Against 26 measured adsorption energies of metal atoms, nearly all on metals, r²SCAN+rVV10's median error is 26% (0.53 eV; always guessing the measured median gives 15%), and it binds too strongly in 21. That misses our mark of 10%.", "A harder search from other starts, begun on another potential, was made for 7 random cases of this sort (1 slower one had not ended, and may do worse). It changed none of 27 barriers by over 0.03 eV, and 1 more had a value in only one of the searches. Rearranged structures are only met by chance, and it met one over 0.1 eV below the usual search's lowest in none of those cases.", "In 4 random cases at steps, one more layer with a finer k-mesh and more vacuum changed barriers by a mean of 0.02 eV (4% of their mean size) and at most 0.05 eV, and adsorption energies by a mean of 0.01 eV (1% or less of their mean size) and at most 0.01 eV. It changed one case's Ehrlich–Schwoebel barriers by more, from +0.09 to -0.06 eV by a hop, and from -0.07 to -0.16 by exchange. Wider terraces weren't tried. "], "meanings": "An adsorption energy is from the clean slab and the free atom, and is negative where the atom binds. The terrace's hop runs along the step, between the first and second rows behind the edge's own. A barrier for descending counts from the lowest site at the brink, or from the terrace's if the brink has none. An Ehrlich–Schwoebel barrier is the descent's saddle less that of the terrace's hop. In an exchange the adatom takes the place of an atom of the edge, and pushes it out to the step's foot. Exchange on the terrace and along the foot isn't covered, though on some (100) faces it is the terrace's easier move.", "energies_eV": {"barrier for hopping on the terrace": {"r²SCAN+rVV10": 0.594, "PBEsol": 0.641, "RPBE": 0.452}, "barrier for hopping along the step's foot": {"r²SCAN+rVV10": 0.416, "PBEsol": 0.457, "RPBE": 0.32}, "barrier for descending by a hop": {"r²SCAN+rVV10": 0.725, "PBEsol": 0.761, "RPBE": 0.54}, "Ehrlich–Schwoebel barrier, by a hop": {"r²SCAN+rVV10": 0.089, "PBEsol": 0.055, "RPBE": 0.027}, "energy at the step's foot, from the terrace": {"r²SCAN+rVV10": -0.174, "PBEsol": -0.192, "RPBE": -0.036}, "adsorption energy at the step's foot": {"r²SCAN+rVV10": -4.311, "PBEsol": -4.24, "RPBE": -3.008}}, "agreement_between_methods": ["The barrier for hopping along the step's foot spans 0.137 eV among these 3 methods, or 34% of their mean size.", "The adsorption energy at the step's foot spans 1.303 eV among these 3 methods, or 34% of their mean size.", "They agree on the sign of each energy that more than one of them gives."], "rates_per_second": {"about": "At 25, 100, 250 and 400 °C, for crossing one copy of that saddle from the site that its barrier counts from, by transition-state theory with no tunnelling or recrossing. Every method takes r²SCAN+rVV10's prefactors, which treat the adatom alone, on a held slab, as a quantum harmonic oscillator. The prefactors haven't been checked against measurements, and an error of 0.1 eV in a barrier changes a rate 49-fold at 25 °C and 5.6-fold at 400 °C.", "hopping on the terrace": {"prefactor": "1.8e12, 1.8e12, 1.8e12, 1.8e12 (from vibrations of 2.0, 2.1 and 3.5 THz at the site, and 2.2 and 3.8 THz across the saddle)", "r²SCAN+rVV10": "1.7e2, 1.7e4, 3.5e6, 6.5e7", "PBEsol": "2.7e1, 4.0e3, 1.2e6, 2.9e7", "RPBE": "4.2e4, 1.4e6, 8.1e7, 7.6e8", "fastest_over_slowest": "1.6e3, 3.6e2, 66, 26"}, "hopping along the step's foot": {"prefactor": "2.8e12, 2.8e12, 2.8e12, 2.8e12 (from vibrations of 2.0, 2.6 and 3.4 THz at the site, and 1.7 and 3.7 THz across the saddle)", "r²SCAN+rVV10": "2.6e5, 6.7e6, 2.7e8, 2.1e9", "PBEsol": "5.3e4, 1.9e6, 1.1e8, 1.1e9", "RPBE": "1.1e7, 1.3e8, 2.3e9, 1.1e10", "fastest_over_slowest": "2.1e2, 71, 21, 11"}, "descending by a hop": {"prefactor": "2.0e12, 2.0e12, 2.0e12, 2.0e12 (from vibrations of 2.1, 2.1 and 3.5 THz at the site, and 2.0 and 3.9 THz across the saddle)", "r²SCAN+rVV10": "1.1e0, 3.2e2, 2.1e5, 7.5e6", "PBEsol": "2.7e-1, 1.1e2, 9.4e4, 4.0e6", "RPBE": "1.5e3, 1.0e5, 1.3e7, 1.8e8", "fastest_over_slowest": "5.4e3, 9.7e2, 1.3e2, 45"}}, "sites_and_saddles_in_r²SCAN+rVV10": {"terrace site": {"nearest_neighbours_A": "4 Ir at 2.71", "distance_beyond_the_edge's_row_A": -4.02, "height_over_the_edge's_row_A": 1.97, "most_displaced_atom_of_the_slab": "Ir, by 0.05 Å", "adatom's_Bader_charge_e": -0.11, "adatom's_Hirshfeld_moment_muB": 0.0, "change_in_the_work_function_eV": -0.23, "atoms_around_the_adatom_A": "Au 0.00 0.00 0.00; Ir -1.39 -1.09 -2.05; Ir 1.39 -1.09 -2.05; Ir -1.39 1.64 -1.66; Ir 1.39 1.64 -1.66; Ir 0.00 0.53 -3.66"}, "saddle on the terrace": {"energy_over_the_terrace_site_eV": 0.594, "nearest_neighbours_A": "1 Ir at 2.58, 1 Ir at 2.59", "distance_beyond_the_edge's_row_A": -4.02, "height_over_the_edge's_row_A": 2.26, "most_displaced_atom_of_the_slab": "Ir, by 0.07 Å", "adatom's_Bader_charge_e": -0.09, "adatom's_Hirshfeld_moment_muB": 0.0, "change_in_the_work_function_eV": -0.3, "adatom's_rough_share_of_the_motion_along_the_path": 0.99, "atoms_around_the_adatom_A": "Au 0.00 0.00 0.00; Ir 0.00 -1.08 -2.34; Ir 0.00 1.71 -1.94; Ir -2.72 -1.02 -2.35; Ir -2.72 1.66 -1.95; Ir 2.73 -1.02 -2.35; Ir 2.73 1.66 -1.96"}, "site at the brink": {"energy_over_the_terrace_site_eV": -0.042, "nearest_neighbours_A": "3 Ir at 2.71, 1 Ir at 2.72", "distance_beyond_the_edge's_row_A": -1.3, "height_over_the_edge's_row_A": 1.92, "most_displaced_atom_of_the_slab": "Ir, by 0.05 Å", "adatom's_Bader_charge_e": -0.13, "adatom's_Hirshfeld_moment_muB": 0.0, "change_in_the_work_function_eV": -0.24, "atoms_around_the_adatom_A": "Au 0.00 0.00 0.00; Ir -1.39 -1.12 -2.03; Ir 1.39 -1.12 -2.04; Ir -1.38 1.62 -1.69; Ir 1.39 1.62 -1.68; Ir 0.00 0.51 -3.65"}, "saddle of the descent by a hop": {"energy_over_the_terrace_site_eV": 0.683, "nearest_neighbours_A": "2 Ir at 2.59", "distance_beyond_the_edge's_row_A": 1.45, "height_over_the_edge's_row_A": 1.69, "most_displaced_atom_of_the_slab": "Ir, by 0.05 Å", "adatom's_Bader_charge_e": -0.1, "adatom's_Hirshfeld_moment_muB": 0.0, "change_in_the_work_function_eV": -0.23, "adatom's_rough_share_of_the_motion_along_the_path": 1.0, "atoms_around_the_adatom_A": "Au 0.00 0.00 0.00; Ir 1.39 -1.16 -1.86; Ir -1.39 -1.16 -1.86; Ir 0.00 0.50 -3.34; Ir 2.72 0.50 -3.34; Ir -2.72 0.50 -3.34; Ir 0.00 3.15 -3.05"}, "site at the step's foot": {"energy_over_the_terrace_site_eV": -0.174, "nearest_neighbours_A": "2 Ir at 2.72, 1 Ir at 2.73, 1 Ir at 2.74, 1 Ir at 2.79", "distance_beyond_the_edge's_row_A": 2.79, "height_over_the_edge's_row_A": 0.15, "most_displaced_atom_of_the_slab": "Ir, by 0.07 Å", "adatom's_Bader_charge_e": -0.1, "adatom's_Hirshfeld_moment_muB": 0.0, "change_in_the_work_function_eV": -0.09, "atoms_around_the_adatom_A": "Au 0.00 0.00 0.00; Ir 1.39 -1.10 -2.07; Ir -1.39 -1.10 -2.07; Ir 1.38 1.61 -1.73; Ir -1.38 1.61 -1.73; Ir 0.00 -2.74 -0.56; Ir 0.00 0.54 -3.76; Ir -2.72 -2.74 -0.57; Ir 2.72 -2.74 -0.57"}, "saddle along the step's foot": {"energy_over_the_terrace_site_eV": 0.242, "nearest_neighbours_A": "1 Ir at 2.58, 1 Ir at 2.77, 1 Ir at 2.86, 1 Ir at 2.92", "distance_beyond_the_edge's_row_A": 2.54, "height_over_the_edge's_row_A": 0.5, "most_displaced_atom_of_the_slab": "Ir, by 0.13 Å", "adatom's_Bader_charge_e": -0.08, "adatom's_Hirshfeld_moment_muB": 0.0, "change_in_the_work_function_eV": -0.13, "adatom's_rough_share_of_the_motion_along_the_path": 0.99, "atoms_around_the_adatom_A": "Au 0.00 0.00 0.00; Ir -0.07 -0.81 -2.45; Ir -0.07 1.90 -2.01; Ir 1.29 -2.41 -0.86; Ir -1.42 -2.40 -0.86; Ir 2.67 -0.76 -2.34; Ir -2.80 -0.76 -2.34; Ir 2.65 1.88 -2.04; Ir -2.78 1.88 -2.04"}}, "clean_surface": {"work_function_eV": {"r²SCAN+rVV10": 5.59, "PBEsol": 5.56, "RPBE": 5.28}}, "free_atom": {"moment_muB": {"r²SCAN+rVV10": 1.0, "PBEsol": 1.0, "RPBE": 1.0}}, "run_times": ["r²SCAN+rVV10 relaxation of a bulk metal in the DFT code (1 atoms): 12 s on 8 vCPUs (AMD EPYC).", "r²SCAN+rVV10 relaxation of a clean slab (80 atoms): 917 s on 16 vCPUs (AMD EPYC).", "search for sites and paths on the learned potential PET-MAD-S v1.6.0 (81 atoms): 397 s on 8 vCPUs (AMD EPYC).", "r²SCAN+rVV10 single points that steer the search in the DFT code, 3 runs (81 atoms): 22 to 27 s each on one H100.", "search for sites and paths on the learned potential PET-MAD-S v1.6.0, corrected to the DFT points so far, 3 runs (81 atoms): 118 to 555 s each on 8 vCPUs (AMD EPYC, Intel Xeon).", "r²SCAN+rVV10 points that settle a minimum, and its search for lower states, in the DFT code, 4 runs (81 atoms): 58 to 79 s each on one H100.", "r²SCAN+rVV10 points that settle a saddle, and its search for lower states, in the DFT code, 3 runs (81 atoms): 61 to 67 s each on one H100.", "r²SCAN+rVV10 single point of a clean slab, with the search for lower states, in the DFT code (80 atoms): 865 s on 16 vCPUs (AMD EPYC).", "r²SCAN+rVV10 states of a free atom in the DFT code (1 atoms): 41 s on 8 vCPUs (AMD EPYC).", "r²SCAN+rVV10 single points for the adatom's vibrations in the DFT code, 6 runs (81 atoms): 31 to 36 s each on one H100.", "PBEsol relaxation of a bulk metal in the DFT code (1 atoms): 8 s on 8 vCPUs (AMD EPYC).", "PBEsol relaxation of a clean slab, 2 runs (80 atoms): 46 to 311 s each on 16 vCPUs (AMD EPYC).", "PBEsol single point of a clean slab, with the search for lower states, in the DFT code (80 atoms): 323 s on 16 vCPUs (AMD EPYC).", "PBEsol states of a free atom in the DFT code (1 atoms): 10 s on 8 vCPUs (AMD EPYC).", "PBEsol points that settle a minimum, and its search for lower states, in the DFT code, 3 runs (81 atoms): 29 to 43 s each on one H100.", "PBEsol points that settle a saddle, and its search for lower states, in the DFT code, 3 runs (81 atoms): 33 to 62 s each on one H100.", "RPBE relaxation of a bulk metal in the DFT code (1 atoms): 9 s on 8 vCPUs (AMD EPYC).", "RPBE relaxation of a clean slab, 2 runs (80 atoms): 50 to 303 s each on 16 vCPUs (AMD EPYC).", "RPBE single point of a clean slab, with the search for lower states, in the DFT code (80 atoms): 371 s on 16 vCPUs (AMD EPYC).", "RPBE states of a free atom in the DFT code (1 atoms): 9 s on 8 vCPUs (AMD EPYC).", "RPBE points that settle a minimum, and its search for lower states, in the DFT code, 3 runs (81 atoms): 33 to 45 s each on one H100.", "RPBE points that settle a saddle, and its search for lower states, in the DFT code, 3 runs (81 atoms): 49 to 68 s each on one H100."]}